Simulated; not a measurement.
{"formula": "Ba(NH3)2Se2", "space_group": "P-1", "property": "orbital make-up of the electronic states", "method": {"name": "r²SCAN+rVV10, with Löwdin's projections of the states", "program": "our DFT code", "known_error": "In our tests on 61 crystals, our DFT code and VASP agreed within 0.05 eV on a centre and 1 point on a share nine times in ten, but another choice of orbitals often changes a share by 10 to 60% of itself, and typically moves a centre by 0.1 eV, or by 0.3 for an early metal's d and 0.7 for a metal's p."}, "notes": ["Our DFT code projects the states on free atoms' orbitals, made orthogonal by Löwdin's method, and our own script averages over energy, so counts and shares are approximate.", "A shell's centre is the mean energy of the middle 80% of its filled states, over all its element's atoms, and its marks are the means around their 10% and 90% points. Its count includes its share of the bonds, so a formally empty shell has one too.", "What a shell has below the lowest energy that is counted, as in the 2s bands of N, O and F, is left out, so its count can be short.", "Energies are from the valence-band top, and states are counted down to −12 eV, or −17 for Ba 5p. A shell may have gaps between its marks, so its centre is a mean and needn't be a level. Weight in a distant band can pull a mark far out, and the centre too.", "The shares of the highest filled and the lowest empty state are means over any states that are degenerate with them. Those within 0.3 eV can differ, since a flatter band nearby can outweigh that state.", "The rest of the states lies in shells that aren't named, such as most elements' outer s, or in no orbital, as between the atoms. Most metals' empty p shells aren't projected on, so their neighbours' counts and shares take in part of that weight.", "The empty d shell of Ba is projected on for the shares, and not for the counts.", "The d shell of Ba is wide enough to take in part of the neighbours' states, so its weight in the filled states can be too high.", "These states are calculated without spin–orbit coupling, which would split Ba 5p and Se 4p.", "The remaining notes are on the crystal's structure and ground state.", "The gap in r²SCAN+rVV10 is typically 20 to 30% too narrow, by our tests."], "caution": "The crystal's structure or ground state is in some doubt; see the notes after the results.", "structure": {"cell": {"a": 4.568, "b": 4.553, "c": 7.868, "alpha": 81.77, "beta": 74.03, "gamma": 90.12}, "sites": [["Ba", "1a", 0, 0, 0], ["N", "2i", 0.2072, 0.1844, 0.6016], ["H", "2i", 0.0933, 0.3745, 0.6208], ["H", "2i", 0.1927, 0.132, 0.4827], ["H", "2i", 0.4298, 0.2386, 0.5862], ["Se", "2i", 0.435, 0.4387, 0.1587]], "relaxed_in": "r²SCAN+rVV10", "starting_structure": "a calculated one from the Alexandria database"}, "values": {"filled_shells": {"Ba 5p": {"electrons_per_atom": 6.0, "centre_eV": -12.39, "lower_mark_eV": -12.8, "upper_mark_eV": -12.0}, "N 2p": {"electrons_per_atom": 4.3, "centre_eV": -5.87, "lower_mark_eV": -8.2, "upper_mark_eV": -2.6}, "H 1s": {"electrons_per_atom": 0.5, "centre_eV": -7.72, "lower_mark_eV": -8.3, "upper_mark_eV": -6.8}, "Se 4p": {"electrons_per_atom": 4.7, "centre_eV": -1.94, "lower_mark_eV": -3.7, "upper_mark_eV": -0.3}}, "shares_within_0.3_eV_of_the_valence_band_top_percent": {"Se 4p": 92, "Ba 5d": 5, "N 2p": 1, "H 1s": 1, "the rest": 2}, "shares_within_0.3_eV_of_the_conduction_band_bottom_percent": {"Se 4p": 56, "H 1s": 17, "N 2p": 5, "Ba 5d": 1, "the rest": 20}, "shares_of_the_highest_filled_state_percent": {"Se 4p": 97, "N 2p": 1, "the rest": 2}, "shares_of_the_lowest_empty_state_percent": {"Se 4p": 52, "H 1s": 22, "N 2p": 6, "the rest": 21}}, "ground_state": {"method": "r²SCAN+rVV10", "program": "our DFT code", "energy_above_hull_meV_per_atom": 10, "magnetic_order": "none"}, "notes_on_the_results": {"notes": ["The highest energy at which Ba 5p holds most of the states is −11.92 eV, and the next band begins 0.90 eV above that.", "The remaining notes are on the crystal's structure and ground state.", "The crystal's relaxation moved far from the starting structure."]}, "run_times": {"this_property": ["Our DFT code, r²SCAN+rVV10 single point with density of states, 2 runs (11 atoms, 144 k-points, 1,248-point k-mesh for the density of states): 31 to 34 s each on 16 vCPUs (Intel Xeon).", "Of these, the runs added for the analysis of the shells (methods run: r²SCAN+rVV10) used 8.3 vCPU-minutes.", "Of these, the runs added for the analysis of the band edges (methods run: r²SCAN+rVV10) used 9.1 vCPU-minutes.", "A calculation may also rest on runs that weren't added for it."]}}